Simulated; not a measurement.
{"title": "an adsorbed MoF₂ taking F from the terrace, and leaving as MoF₃, on Mo(110) with 1 F on the cell's terrace", "sort": "a metal adatom's uptake of a ligand, and its desorption", "process": "chemical etching, by neutral molecules or atoms in a vacuum, with no ions, light or solvent", "equation": "*MoF₂ + *F → MoF₃(g)", "notation": "A star marks an atom or group that is bound to the metal, and (g) one molecule in the gas. The adatom is written with every ligand that touches it, whether or not that also touches the terrace.", "surface": "Mo(110), with one Mo adatom as *MoF₂, and 1 further F on the terrace in each cell (0.9 per nm²). A learned potential relaxed 240 arrangements, and DFT 3 of the lowest that have just those ligands on the adatom, a further F near it and a whole terrace. The lowest that kept those ligands and the terrace in DFT began the search for paths. But the energies count from a form that r²SCAN+rVV10 puts about 0.06 eV lower. It came from a later check, which compared the minima that DFT had already met with any new ones that a learned potential proposed and DFT relaxed, with the further F at any distance. Another may be lower still.", "series": [{"series": "A metal's adatom takes a ligand from the terrace and desorbs (the element that it takes: F; the atoms of that element that it already has: 2; its other ligands, which are O atoms: 0; the atoms of that element on the cell's terrace: 1)", "what_changes": "the metal and its face", "here": "Mo on Mo(110)"}, {"series": "A metal's adatom takes a ligand from the terrace and desorbs (the metal and its face: Mo on Mo(110); the atoms of that element that it already has: 2; its other ligands, which are O atoms: 0; the atoms of that element on the cell's terrace: 1)", "what_changes": "the element that it takes", "here": "F"}, {"series": "A metal's adatom takes a ligand from the terrace and desorbs (the metal and its face: Mo on Mo(110); the element that it takes: F; its other ligands, which are O atoms: 0; the atoms of that element on the cell's terrace: 1)", "what_changes": "the atoms of that element that it already has", "here": 2}, {"series": "A metal's adatom takes a ligand from the terrace and desorbs (the metal and its face: Mo on Mo(110); the element that it takes: F; the atoms of that element that it already has: 2; the atoms of that element on the cell's terrace: 1)", "what_changes": "its other ligands, which are O atoms", "here": 0}, {"series": "A metal's adatom takes a ligand from the terrace and desorbs (the metal and its face: Mo on Mo(110); the element that it takes: F; the atoms of that element that it already has: 2; its other ligands, which are O atoms: 0)", "what_changes": "the atoms of that element on the cell's terrace", "here": 1}], "method": {"slab": "The slab was cut from the bulk crystal, with 4 atomic layers. The lowest 2 are held at the bulk's places. For this record DFT relaxed all but the 32 held atoms of the slab's 68 (Mo₆₅F₃), in a periodic cell of 10.89 by 10.89 Å at 109° (1.12 nm²) that is 22.5 Å high.", "dft": "Plane-wave PAW DFT, with a cutoff of 570 eV (around which the plane waves fade out), a 3×3 mesh of k-points centred on Γ, Gaussian smearing of 0.2 eV and a dipole correction. Each gas is one molecule in a box, at the same cutoff. Structures were converged on r²SCAN+rVV10's own forces, to 0.03 eV/Å unless a doubt says otherwise, by our optimiser, in which a learned potential only chooses the next point. Each energy is then a single point with a search for lower electronic states, magnetic ones included. The values in rev-vdW-DF2 and RPBE are such single points on r²SCAN+rVV10's structures, and not those methods' own minima or saddles. RPBE has no dispersion term, so can put a state that dispersion binds, as it does a large adsorbed molecule, far too high.", "search": "Paths were searched with the potential PET-MAD (PET-MAD-S 1.6, learned from r²SCAN without spin), with D3(BJ) added. From 2 choices of reacting atoms it relaxed 112 poses with the bonds half made, tried to climb from 16 of them to saddles, and drove the bonds from 10 other starts, and found 18 paths, repeats included. The choices were of these sorts: with F pulled along the terrace; with F pulled off the terrace. 5 of the lowest paths were then tried in DFT. The record gives the lowest, preferring those without side reactions. Each saddle has a negative curvature in DFT, and was followed down on both sides. A lower path, or another reaction altogether, may exist. Beside those counts, a second search from 40 new starts, with another learned potential, offered DFT two further paths. A further search with the first potential set a terrace's F down all around the group, and pulled it in from 5 places where it came to rest. That gave no path, or none that looked clearly better, for DFT to follow. The path leaves out a move of over 1 Å on the terrace. So a learned potential tried 373 hops, turns and uptakes, in search of a whole route, with any minima that the terrace's symmetry or an exchange of like atoms relates taken as one. DFT sized 2 routes, by a few steps of relaxation at new minima, and across the proposed modes of new saddles.", "zero_point_terms": "They are harmonic, from the vibrations of 9 atoms at and around the reacting bonds, with all the others held.", "warnings": "The optimiser's points go through the program's interface for dynamics, which can warn of a trajectory's energy whenever the search jumps to an unrelated structure. A real change of electronic state at a given structure shows against its single point, and is then listed as a doubt."}, "known_errors": ["This sort of step hasn't been checked against measurements. In a related check of 14 measured bonds of H, O, Cl and I atoms to metals, r²SCAN+rVV10 overbound by a mean 12% (28% in the four with a halogen), where RPBE erred by 5%.", "In 25 such steps whose site and path were searched again, from other seeds and harder, the barrier moved by a mean 0.09 eV (16%). It fell by 0.1 to 0.2 eV in four, and rose by 0.1 to 0.5 eV in six. ", "Energies are electronic ones, extrapolated to no smearing, with no zero-point, thermal or entropy terms and no spin–orbit coupling. They hold for this slab and coverage, and the slab's size wasn't varied for this case.", "The adatom stands for one that a step edge, an ion or earlier etching has supplied, and the cost of making it isn't included. Real metals often etch through a thicker reacted layer, or as dimers and trimers, which weren't calculated."], "doubts": ["The leaving molecule has an open shell, for which semilocal DFT without spin–orbit coupling is less sure. That bears only on the energies to the gas.", "Some of these results are doubtful; see the notes after them."], "reacting_bonds": {"mechanism_searched": "The adatom binds one more F, which may also stay bound to the terrace. The path ends at the adsorbed MoF₃, if that has a minimum, and the desorption is then given only as an energy.", "bonds_to_form": ["Mo65–F68"], "bonds_free_to_break_or_stay": ["Mo64–F68", "Mo60–F68", "Mo59–F68"]}, "outcome": "One saddle was found on the path. The step's largest rise is from the surface before the step to the products apart. The barrier counts from before a move of 2.7 Å to the path's start, whose own saddle wasn't located. At the path's end the new ligand is on 1 terrace atom.", "values": [{"quantity": "barrier", "definition": "The energy of the saddle less that of the surface before the step. The path itself starts 0.08 eV above the latter, and no saddle between those two was converged.", "eV": {"r²SCAN+rVV10": 0.92, "rev-vdW-DF2": 0.85, "RPBE": 0.85}, "agreement": "The slab's 2 methods with dispersion span 0.07 eV, or 8% of r²SCAN+rVV10's value.", "zero_point_term_to_add_eV": {"r²SCAN+rVV10": -0.02}}, {"quantity": "reverse barrier", "definition": "The energy of the saddle less that of the path's end.", "eV": {"r²SCAN+rVV10": 0.06, "rev-vdW-DF2": 0.03, "RPBE": 0.04}, "agreement": "The slab's 2 methods with dispersion span 0.03 eV.", "zero_point_term_to_add_eV": {"r²SCAN+rVV10": -0.01}}, {"quantity": "largest rise", "definition": "Each method's own largest rise from one state to a later one, between the reactants and the products, among the states that it calculated. In r²SCAN+rVV10 it's from the surface before the step to the products apart.", "eV": {"r²SCAN+rVV10": 4.83, "rev-vdW-DF2": 4.77, "RPBE": 3.33}, "agreement": "The slab's 2 methods with dispersion span 0.06 eV, or 1% of r²SCAN+rVV10's value.", "zero_point_term_to_add_eV": {"r²SCAN+rVV10": -0.04}}, {"quantity": "reaction energy", "definition": "The energy of the products apart less that of the surface before the step. It's negative where the step releases energy. The surface after was relaxed from this path's end, and may not be in its lowest form.", "eV": {"r²SCAN+rVV10": 4.83, "rev-vdW-DF2": 4.77, "RPBE": 3.33}, "agreement": "The slab's 2 methods with dispersion agree on the sign, and span 0.06 eV, or 1% of r²SCAN+rVV10's value. RPBE, without dispersion, has the same sign as r²SCAN+rVV10.", "zero_point_term_to_add_eV": {"r²SCAN+rVV10": -0.04}}, {"quantity": "reaction energy before anything leaves", "definition": "The energy of the path's end less that of the surface before the step. The path's end may not be the adsorbed product's lowest form.", "eV": {"r²SCAN+rVV10": 0.86, "rev-vdW-DF2": 0.82, "RPBE": 0.8}, "agreement": "The slab's 2 methods with dispersion agree on the sign, and span 0.04 eV, or 5% of r²SCAN+rVV10's value. RPBE, without dispersion, has the same sign as r²SCAN+rVV10.", "zero_point_term_to_add_eV": {"r²SCAN+rVV10": -0.01}}, {"quantity": "desorption energy of what leaves", "definition": "The energy of the products apart less that of the path's end. It includes the surface's relaxation afterwards, and no barrier to it was searched for. The path's end may not be the adsorbed product's lowest form.", "eV": {"r²SCAN+rVV10": 3.96, "rev-vdW-DF2": 3.95, "RPBE": 2.53}, "agreement": "The slab's 2 methods with dispersion agree on the sign, and span 0.01 eV, or 0% of r²SCAN+rVV10's value. RPBE, without dispersion, has the same sign as r²SCAN+rVV10.", "zero_point_term_to_add_eV": {"r²SCAN+rVV10": -0.03}}, {"quantity": "reaction energy to the lowest adsorbed product found", "definition": "The energy of the lowest adsorbed product of a separate search, to which no path was calculated, less that of the surface before the step. In it the adatom is on 4 terrace atoms, and has F at 1.90 Å (clear of the terrace), F at 2.04 Å (on 1 terrace atom) and F at 2.04 Å (on 1 terrace atom).", "eV": {"r²SCAN+rVV10": 0.58, "rev-vdW-DF2": 0.5, "RPBE": 0.3}, "agreement": "The slab's 2 methods with dispersion agree on the sign, and span 0.08 eV, or 14% of r²SCAN+rVV10's value. RPBE, without dispersion, has the same sign as r²SCAN+rVV10."}, {"quantity": "desorption energy from the lowest adsorbed product found", "definition": "The energy of the products apart less that of this adsorbed product. No barrier to it was searched for.", "eV": {"r²SCAN+rVV10": 4.25, "rev-vdW-DF2": 4.28, "RPBE": 3.03}, "agreement": "The slab's 2 methods with dispersion agree on the sign, and span 0.03 eV, or 1% of r²SCAN+rVV10's value. RPBE, without dispersion, has the same sign as r²SCAN+rVV10."}], "rate_constants": {"about": "log₁₀ of rates in s⁻¹ over one saddle at one site, by harmonic transition-state theory. Each takes its method's energies, and r²SCAN+rVV10's quantum vibrations of the atoms that the zero-point terms cover, with those under 50 cm⁻¹ raised to that. The spread is that of the methods with dispersion. It isn't the whole error, since tunnelling, other paths, anharmonic motion and the other atoms' entropy are left out. None is given where a barrier is too low for the theory, or from a molecule that the method binds by under 3kT. They haven't been checked against measurements, and aren't rates of growth or etching.", "tables": [{"of": "From the surface before the step over the saddle. The products lie above this saddle, so the whole step can be far slower.", "rates": [{"celsius": 25, "log10_per_second": {"r²SCAN+rVV10": -2.6, "rev-vdW-DF2": -1.4, "RPBE": -1.3}, "spread_in_decades": 1.2}, {"celsius": 250, "log10_per_second": {"r²SCAN+rVV10": 4.1, "rev-vdW-DF2": 4.8, "RPBE": 4.8}, "spread_in_decades": 0.7}, {"celsius": 600, "log10_per_second": {"r²SCAN+rVV10": 7.7, "rev-vdW-DF2": 8.1, "RPBE": 8.1}, "spread_in_decades": 0.4}]}, {"of": "Backwards from the path's end over the saddle.", "rates": [{"celsius": 25, "log10_per_second": {"r²SCAN+rVV10": 11.5, "rev-vdW-DF2": null, "RPBE": 11.7}}, {"celsius": 250, "log10_per_second": {"r²SCAN+rVV10": 11.9, "rev-vdW-DF2": null, "RPBE": 12.0}}, {"celsius": 600, "log10_per_second": {"r²SCAN+rVV10": 12.1, "rev-vdW-DF2": null, "RPBE": 12.1}}]}]}, "notes": ["In rev-vdW-DF2 the atoms' moments differ much from r²SCAN+rVV10's in the path's end.", "In RPBE the atoms' moments differ much from r²SCAN+rVV10's in the path's end."], "states": {"about": "All of these are r²SCAN+rVV10's, unless a key names another method. An atom's number is its place in the cell, and a bonded neighbour is any atom within about 1.3 times the sum of the covalent radii, which at a saddle can be a mere contact. Energies count from the surface before the step, with any arriving gas far away. An imaginary wavenumber is from DFT's curvature along a direction that the optimiser's model gave, so its size is a lower limit. Atoms' moments are Hirshfeld's. Where a molecule has no bound empty level, its LUMO is a state of its box. A d band's centre is taken from 10 eV below the Fermi level to 5 eV above. The dipole is the whole cell's, and is positive where its positive end is on top.", "in_order": [{"state": "the surface before the step", "is": "a minimum", "energy_eV": 0.0, "lengths_Å": {"Mo65–F68": 5.19, "Mo64–F68": 3.78, "Mo60–F68": 4.28, "Mo59–F68": 2.14}, "bonded_neighbours_Å": {"Mo59": "F68 2.14, 10 Mo at 2.64 to 3.15", "Mo60": "10 Mo at 2.64 to 3.15", "Mo64": "10 Mo at 2.63 to 3.15", "Mo65": "F66 2.00, F67 2.00, Mo50 2.48, Mo61 2.48, Mo62 2.81, Mo49 2.90", "F68": "Mo59 2.14, Mo63 2.28, Mo58 2.28"}, "bader_charges_e": {"Mo59": 0.18, "Mo60": -0.05, "Mo64": -0.06, "Mo65": 0.67, "F68": -0.74}, "work_function_eV": 4.56, "d_band_centres_from_the_fermi_level_eV": {"Mo59": -0.35, "Mo60": -0.34, "Mo64": -0.34, "Mo65": -0.29}, "dipole_e_Å": 0.17}, {"state": "the path's start", "is": "a minimum", "energy_eV": 0.08, "lengths_Å": {"Mo65–F68": 4.96, "Mo64–F68": 2.3, "Mo60–F68": 2.13, "Mo59–F68": 2.28}, "other_bonds_since_the_reactants": "Mo58–F68 and Mo63–F68 parted"}, {"state": "the saddle", "is": "a saddle", "energy_eV": 0.92, "lengths_Å": {"Mo65–F68": 2.21, "Mo64–F68": 2.8, "Mo60–F68": 3.47, "Mo59–F68": 4.98}, "angles_deg": {"Mo64–F68–Mo65": 120, "Mo60–F68–Mo65": 131, "Mo59–F68–Mo65": 152}, "imaginary_wavenumber_per_cm": 92, "bonded_neighbours_Å": {"Mo59": "10 Mo at 2.65 to 3.15", "Mo60": "10 Mo at 2.58 to 3.13", "Mo64": "10 Mo at 2.66 to 3.19", "Mo65": "F67 1.99, F66 2.03, F68 2.21, Mo50 2.46, Mo61 2.52, Mo62 2.83, Mo49 2.94", "F68": "Mo61 2.12, Mo65 2.21"}, "bader_charges_e": {"Mo59": -0.07, "Mo60": -0.04, "Mo64": 0.02, "Mo65": 0.92, "F68": -0.73}, "work_function_eV": 4.67, "dipole_e_Å": 0.11, "other_bonds_since_the_reactants": "Mo61–F68 formed, and Mo58–F68 and Mo63–F68 parted"}, {"state": "the path's end", "is": "a minimum", "energy_eV": 0.86, "lengths_Å": {"Mo65–F68": 2.12, "Mo64–F68": 3.33, "Mo60–F68": 3.63, "Mo59–F68": 5.38}, "bonded_neighbours_Å": {"Mo59": "10 Mo at 2.65 to 3.13", "Mo60": "10 Mo at 2.59 to 3.13", "Mo64": "10 Mo at 2.63 to 3.18", "Mo65": "F67 2.00, F66 2.02, F68 2.12, Mo50 2.41, Mo61 2.60, Mo62 2.86, Mo49 2.89", "F68": "Mo65 2.12, Mo61 2.12"}, "bader_charges_e": {"Mo59": -0.07, "Mo60": -0.04, "Mo64": -0.03, "Mo65": 0.98, "F68": -0.71}, "moments_muB": {"cell": 0.92, "Mo59": 0.02, "Mo60": -0.01, "Mo64": 0.0, "Mo65": 0.86, "F68": 0.04}, "work_function_eV": 4.7, "dipole_e_Å": 0.09, "other_bonds_since_the_reactants": "Mo61–F68 formed, and Mo58–F68 and Mo63–F68 parted"}, {"state": "the surface after the step", "is": "a minimum", "bonded_neighbours_Å": {"Mo59": "10 Mo at 2.65 to 3.15", "Mo60": "10 Mo at 2.65 to 3.14", "Mo64": "10 Mo at 2.65 to 3.14"}, "bader_charges_e": {"Mo59": -0.07, "Mo60": -0.07, "Mo64": -0.07}, "work_function_eV": 4.74, "dipole_e_Å": 0.08}, {"state": "the leaving gas", "is": "a molecule of MoF₃", "lengths_Å": {"Mo65–F68": 1.86}, "bonded_neighbours_Å": {"Mo65": "F68 1.86, F67 1.86, F66 1.86", "F68": "Mo65 1.86"}, "bader_charges_e": {"Mo65": 1.91, "F68": -0.64}, "moments_muB": {"molecule": 3.0, "Mo65": 2.73}, "homo_lumo_gap_eV": {"r²SCAN+rVV10": 2.77}}]}, "structures": {"about": "Positions in Å of the reacting groups and the atoms that hold them, with the vacuum along +z. The minima and saddles are r²SCAN+rVV10's. The slab is periodic in its plane, so two bonded atoms may be printed a cell apart.", "the path's start": "Mo49 3.69 5.09 12.71; Mo50 2.75 7.71 12.60; Mo59 0.03 -0.04 12.63; Mo60 -0.97 2.62 12.60; Mo61 0.91 5.13 12.59; Mo62 -0.05 7.74 12.73; Mo64 1.86 2.53 12.61; Mo65 1.83 6.42 14.47; F66 3.41 5.29 14.89; F67 0.24 7.53 14.90; F68 0.28 1.72 14.07", "the saddle": "Mo49 3.70 5.14 12.68; Mo50 2.75 7.74 12.59; Mo59 0.00 -0.01 12.59; Mo60 -0.93 2.55 12.54; Mo61 0.85 5.08 12.64; Mo62 -0.02 7.71 12.72; Mo64 1.83 2.56 12.62; Mo65 1.82 6.50 14.49; F66 3.48 5.37 14.79; F67 0.22 7.60 14.91; F68 1.15 4.39 14.62", "the path's end": "Mo49 3.65 5.13 12.70; Mo50 2.77 7.77 12.56; Mo59 0.01 -0.02 12.59; Mo60 -0.92 2.55 12.55; Mo61 0.86 5.07 12.67; Mo62 -0.01 7.71 12.70; Mo64 1.82 2.53 12.58; Mo65 1.92 6.61 14.49; F66 3.47 5.36 14.83; F67 0.25 7.65 14.86; F68 0.81 4.83 14.78"}, "notes_on_the_results": {"doubts": ["The single point of the path's end has a force of 0.53 eV/Å, where the run that made its structure had 0.02. That run had no spin, and the single point has moments."]}, "run_times": ["search for an adatom's site with the learned potential PET-MAD and D3(BJ), 2 runs (68 atoms): 623 to 875 s each on 16 vCPUs (AMD EPYC).", "r²SCAN+rVV10 relaxation, with the learned potential PET-MAD choosing the steps, 9 runs (64 to 68 atoms): 111 to 1,281 s each on 16 vCPUs (AMD EPYC, AMD EPYC 9755, Intel Xeon).", "r²SCAN+rVV10 single point, with a search for lower electronic states, 12 runs (64 to 68 atoms): 493 to 1,543 s each on 16 vCPUs (AMD EPYC, AMD EPYC 9755, Intel Xeon).", "r²SCAN+rVV10 relaxations of a molecule in the DFT code, from several shapes and spins (4 atoms): 1,369 s on 8 vCPUs (AMD EPYC).", "search for the step's paths with the learned potential PET-MAD and D3(BJ) (68 atoms): 1,577 s on 16 vCPUs (AMD EPYC).", "starts for a second search with the learned potential PET-MAD and D3(BJ) (68 atoms): 353 s on 8 vCPUs (AMD EPYC).", "searches for saddles and their ends with a learned potential, and not DFT, 8 runs (68 atoms): 29 to 80 s each on one shared H100.", "single points on a second search's paths with the learned potential PET-MAD and D3(BJ) (68 atoms): 56 s on 4 vCPUs (AMD EPYC).", "r²SCAN+rVV10 search for saddles and their ends in the DFT code, with the learned potential PET-MAD choosing the steps (68 atoms): 3,182 s on 16 vCPUs (AMD EPYC).", "r²SCAN+rVV10 relaxation of a molecule in the DFT code, with the learned potential PET-MAD choosing the steps, 3 runs (4 atoms): 186 to 730 s each on 8 vCPUs (AMD EPYC, Intel Xeon).", "r²SCAN+rVV10 single point of a molecule in the DFT code, with a search for lower electronic states, 2 runs (4 atoms): 27 to 56 s each on 8 vCPUs (AMD EPYC, Intel Xeon).", "rev-vdW-DF2 single point of a molecule in the DFT code, with a search for lower electronic states (4 atoms): 43 s on 8 vCPUs (Intel Xeon).", "RPBE single point of a molecule in the DFT code, with a search for lower electronic states (4 atoms): 18 s on 8 vCPUs (Intel Xeon).", "rev-vdW-DF2 single point, with a search for lower electronic states, 2 runs (68 atoms): 343 to 618 s each on 16 vCPUs (AMD EPYC 9755, Intel Xeon).", "RPBE single point, with a search for lower electronic states, 2 runs (68 atoms): 210 to 561 s each on 16 vCPUs (AMD EPYC, AMD EPYC 9755).", "rev-vdW-DF2 single points on 3 structures in the DFT code, with a search for lower electronic states (68 atoms): 889 s on 16 vCPUs (AMD EPYC).", "RPBE single points on 3 structures in the DFT code, with a search for lower electronic states (68 atoms): 944 s on 16 vCPUs (AMD EPYC).", "r²SCAN+rVV10 force constants by finite differences in the DFT code, 4 runs (64 to 68 atoms): 1,040 to 3,809 s each on 16 vCPUs (AMD EPYC, AMD EPYC 9755, Intel Xeon).", "r²SCAN+rVV10 force constants by finite differences in the DFT code (4 atoms): 300 s on 8 vCPUs (Intel Xeon).", "search for paths from an adatom's other sides with the learned potential PET-MAD and D3(BJ) (68 atoms): 586 s on 16 vCPUs (Intel Xeon).", "relaxations with a learned potential, and not DFT (68 atoms): 1 s on one shared H100.", "r²SCAN+rVV10 rough relaxation of a proposed saddle across its mode in the DFT code, with the learned potential PET-MAD choosing the steps, 4 runs (68 atoms): 140 to 211 s each on 16 vCPUs (AMD EPYC 9755, Intel Xeon 6975P-C).", "r²SCAN+rVV10 rough relaxation of a proposed minimum in the DFT code, with the learned potential PET-MAD choosing the steps, 2 runs (68 atoms): 178 to 258 s each on 16 vCPUs (Intel Xeon 6975P-C, Intel Xeon Platinum 8175M)."]}